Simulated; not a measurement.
{"formula": "C3H10Cl5Hg2N", "space_group": "P-1", "property": "electric field gradients and quadrupole couplings", "method": {"name": "r²SCAN+rVV10", "program": "dft", "known_error": "These runs use's own PAW data, which differ from the ground state's."}, "notes": ["The gradients are for atoms at rest. Vzz is the tensor's principal value of largest size. A coupling is the size of eQVzz/h, for the isotope's tabulated quadrupole moment Q (Stone, IAEA, INDC(NDS)-0833, 2021). A site's number counts its element's sites in the structure's order.", "Spin–orbit coupling is left out, which can move the gradients at and beside Hg. In our tests it moved some heavy elements' by next to nothing, and Bi's in Bi₂Se₃ by over half.", "Our tests had no ²H, and no ¹⁴N in a molecule. Where water or a CH₃, NH₃ or NH₄ group turns, a measured coupling is an average, and can be far smaller.", "The remaining notes are on the crystal's structure and ground state.", "In a crystal of molecules, the gap in r²SCAN+rVV10 was typically 35 to 45% narrower than by G₀W₀ in our tests."], "caution": "Some of these results are doubtful; see the notes after them.", "values": {"sites": {"N": {"Vzz_1e21_V_per_m2": -1.55, "asymmetry": 0.1, "isotope": "14N", "quadrupole_coupling_size_MHz": 0.767, "highest_NQR_line_MHz": 0.595}, "H1": {"Vzz_1e21_V_per_m2": 2.78, "asymmetry": 0.03, "isotope": "2H", "quadrupole_coupling_size_MHz": 0.192, "highest_NQR_line_MHz": 0.145}, "H2": {"Vzz_1e21_V_per_m2": 2.63, "asymmetry": 0.08, "isotope": "2H", "quadrupole_coupling_size_MHz": 0.182, "highest_NQR_line_MHz": 0.14}, "H3": {"Vzz_1e21_V_per_m2": 2.59, "asymmetry": 0.09, "isotope": "2H", "quadrupole_coupling_size_MHz": 0.179, "highest_NQR_line_MHz": 0.138}, "H4": {"Vzz_1e21_V_per_m2": 2.58, "asymmetry": 0.09, "isotope": "2H", "quadrupole_coupling_size_MHz": 0.179, "highest_NQR_line_MHz": 0.138}, "H5": {"Vzz_1e21_V_per_m2": 2.61, "asymmetry": 0.09, "isotope": "2H", "quadrupole_coupling_size_MHz": 0.18, "highest_NQR_line_MHz": 0.139}, "H6": {"Vzz_1e21_V_per_m2": 2.61, "asymmetry": 0.08, "isotope": "2H", "quadrupole_coupling_size_MHz": 0.18, "highest_NQR_line_MHz": 0.139}, "H7": {"Vzz_1e21_V_per_m2": 2.6, "asymmetry": 0.08, "isotope": "2H", "quadrupole_coupling_size_MHz": 0.18, "highest_NQR_line_MHz": 0.138}, "H8": {"Vzz_1e21_V_per_m2": 2.62, "asymmetry": 0.09, "isotope": "2H", "quadrupole_coupling_size_MHz": 0.181, "highest_NQR_line_MHz": 0.14}, "H9": {"Vzz_1e21_V_per_m2": 2.63, "asymmetry": 0.09, "isotope": "2H", "quadrupole_coupling_size_MHz": 0.182, "highest_NQR_line_MHz": 0.14}, "H10": {"Vzz_1e21_V_per_m2": 2.62, "asymmetry": 0.09, "isotope": "2H", "quadrupole_coupling_size_MHz": 0.181, "highest_NQR_line_MHz": 0.14}, "Hg1": {"Vzz_1e21_V_per_m2": 35.5, "asymmetry": 0.97, "Vzz_axis": "at 89° to its shortest bond (to Cl)", "isotope": "201Hg", "quadrupole_coupling_size_MHz": 332, "highest_NQR_line_MHz": 190}, "Hg2": {"Vzz_1e21_V_per_m2": -48.7, "asymmetry": 0.17, "Vzz_axis": "towards a neighbouring Cl", "isotope": "201Hg", "quadrupole_coupling_size_MHz": 455, "highest_NQR_line_MHz": 229}, "C1": {"Vzz_1e21_V_per_m2": 4.12, "asymmetry": 0.08}, "C2": {"Vzz_1e21_V_per_m2": 4.08, "asymmetry": 0.06}, "C3": {"Vzz_1e21_V_per_m2": 4.24, "asymmetry": 0.08}, "Cl1": {"Vzz_1e21_V_per_m2": 15.1, "asymmetry": 0.49, "isotope": "35Cl", "quadrupole_coupling_size_MHz": 29.7, "highest_NQR_line_MHz": 15.4}, "Cl2": {"Vzz_1e21_V_per_m2": 21.5, "asymmetry": 0.09, "isotope": "35Cl", "quadrupole_coupling_size_MHz": 42.5, "highest_NQR_line_MHz": 21.3}, "Cl3": {"Vzz_1e21_V_per_m2": 7.42, "asymmetry": 0.57, "isotope": "35Cl", "quadrupole_coupling_size_MHz": 14.7, "highest_NQR_line_MHz": 7.72}, "Cl4": {"Vzz_1e21_V_per_m2": 20.3, "asymmetry": 0.14, "isotope": "35Cl", "quadrupole_coupling_size_MHz": 40.1, "highest_NQR_line_MHz": 20.1}, "Cl5": {"Vzz_1e21_V_per_m2": 22.2, "asymmetry": 0.04, "isotope": "35Cl", "quadrupole_coupling_size_MHz": 43.8, "highest_NQR_line_MHz": 21.9}}}, "structure": {"cell": {"a": 6.063, "b": 9.892, "c": 10.626, "alpha": 94.87, "beta": 103.86, "gamma": 97.5}, "sites": [["N", "2i", 0.0671, 0.3495, 0.2172], ["H", "2i", 0.0467, 0.72, 0.7537], ["H", "2i", 0.0741, 0.7178, 0.9827], ["H", "2i", 0.0559, 0.4836, 0.7], ["H", "2i", 0.0808, 0.5528, 0.1728], ["H", "2i", 0.1422, 0.1901, 0.0977], ["H", "2i", 0.2011, 0.5458, 0.8663], ["H", "2i", 0.2218, 0.3593, 0.0604], ["H", "2i", 0.2629, 0.4058, 0.4113], ["H", "2i", 0.3531, 0.2713, 0.3222], ["H", "2i", 0.4107, 0.4444, 0.2888], ["Hg", "2i", 0.1834, 0.8658, 0.4252], ["Hg", "2i", 0.4298, 0.1064, 0.8417], ["C", "2i", 0.0355, 0.522, 0.7948], ["C", "2i", 0.0906, 0.2907, 0.0884], ["C", "2i", 0.2905, 0.3692, 0.3178], ["Cl", "2i", 0.0888, 0.9272, 0.2029], ["Cl", "2i", 0.1735, 0.6662, 0.5326], ["Cl", "2i", 0.3063, 0.1065, 0.5601], ["Cl", "2i", 0.4012, 0.8686, 0.8521], ["Cl", "2i", 0.4976, 0.3468, 0.871]], "relaxed_in": "r²SCAN+rVV10", "starting_structure": "a calculated one from the Materials Project"}, "ground_state": {"method": "r²SCAN+rVV10", "program": "dft", "energy_above_hull_meV_per_atom": 62, "magnetic_order": "none"}, "notes_on_the_results": {"notes": ["We haven't compared a gradient at Hg1 and Hg2 with measurement, so the known error doesn't cover it.", "Where the asymmetry is near 1, Vzz's sign and axis say little."]}, "run_times": {"this_property": ["r²SCAN+rVV10 single point with electric field gradients (42 atoms, 72 k-points): 1.7 min on 4 vCPUs (Intel Xeon)."]}}